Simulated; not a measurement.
{"formula": "Y3Pd", "space_group": "Cmcm", "property": "altermagnetism and spin splitting", "method": {"name": "r²SCAN", "program": "dft", "known_error": "Its classing of a given order agreed with a second analysis for all 137 antiferromagnets in our tests, so it is as sure as the calculated order and structure."}, "notes": ["The remaining notes are on the crystal's structure and ground state.", "r²SCAN can give a metal moments that are too large, or that the real one lacks, and can choose the wrong order."], "caution": "The crystal's structure or ground state is in some doubt; see the notes after the results.", "values": {"is_altermagnet": false, "largest_spin_moment_within_a_sphere_μB": 0.23}, "structure": {"cell": {"a": 3.736, "b": 12.371, "c": 9.72}, "sites": [["Y", "4c", 0, 0.0736, 0.25], ["Y", "8f", 0, 0.3629, 0.0656], ["Pd", "4c", 0, 0.7606, 0.25]], "relaxed_in": "r²SCAN", "starting_structure": "a calculated one from the Alexandria database"}, "ground_state": {"method": "r²SCAN", "program": "dft", "energy_above_hull_meV_per_atom": 22, "magnetic_order": "antiferromagnetic", "kind_of_order_is_decided_in_this_method": false}, "notes_on_the_results": {"notes": ["In the calculated order, spins are opposed in 2/3 of the Y2–Y2 pairs at 3.59 Å and in none at 3.63 Å. An element's sites are numbered as they come in the structure. The real crystal's pattern can be another.", "It isn't an altermagnet, since a translation takes one spin's atoms to the other's, which makes the two spins' bands the same at every k-point. None of the orders that were searched is one.", "The remaining notes are on the crystal's structure and ground state.", "The crystal lies 22 meV per atom above another structure of this formula, one from the Materials Project in space group Pnma.", "The magnetic order is undecided, since the lowest states are too close to rank with confidence."]}}